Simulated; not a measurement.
{"series": "infrared bands: dissociative adsorption, as the reaction changes (crystal: Si; face: (001)-2×1; cover of the other sites: H; at neighbouring atoms of two dimers in one row (bare Si and bare Ge))", "what_changes": "the reaction", "about": "These values are gathered from the members' own records, and the series may have further members that aren't given here. A pair of members is compared in the methods that have both. The methods disagree on it if two put it in opposite orders, each by more than any stated margin, and it's otherwise too close to tell if one is within that margin. Signs are counted likewise. A percentage is null where the mean size is within the margin. Agreement between methods doesn't show that they're right.", "quantities": [{"quantity": "the harmonic wavenumber of the mean M–H stretch of MH₃, after the step, in cm⁻¹", "methods_and_checks": ["Plane-wave PAW DFT on slabs in VASP 6.6.1, with each method's force constants at its own minimum, for the atoms around the named group alone. In the quantity's name, M stands for an added group's central atom, A for one of the face's own atoms other than C, N, O or a chalcogen, and Hal for a halogen. A mean is over r²SCAN+rVV10's modes of that motion, by our code's assignment, whatever their phase or intensity, so neither it nor a highest mode need be where a member's band peaks. The other methods' modes are matched to those. Anharmonicity, which these values lack, lowers a stretch of H by about 4%, or more if it's hydrogen-bonded. Against 31 measured bands of groups on semiconductors, r²SCAN+rVV10's wavenumbers (with anharmonicity for stretches of H, and otherwise harmonic) are a median 0.6% off, or 12 cm⁻¹, with 12 too high. 30 are within 6%, and the worst is 7% off. Of 23 differences of 20 cm⁻¹ or more between like bands, 23 have the right sign, and their median error is 30%. That passed our marks, which were a median of 2.5%, nine in ten within 6%, four signs in five, and differences to 50%."], "members": [{"member": "Ge₂H₆(g) → GeH₃* + GeH₃*", "note": "Here it mixes the Ge–H stretch of GeH₃ on Ge (50%) and the Ge–H stretch of GeH₃ on Si (50%).", "r²SCAN+rVV10": 2137.0, "rev-vdW-DF2": 2056.0, "PBEsol": 2074.0}, {"member": "Si₂H₆(g) → SiH₃* + SiH₃*", "note": "Here it mixes the Si–H stretch of SiH₃ on Si (50%) and the Si–H stretch of SiH₃ on Ge (50%).", "r²SCAN+rVV10": 2206.0, "rev-vdW-DF2": 2136.0, "PBEsol": 2142.0}], "agreement": {"margin": 10.0, "all methods": {"on_each_member's_sign": {"agree": 2, "disagree": 0}, "on_each_pair's_order": {"agree": 1, "disagree": 0}}, "rev-vdW-DF2 against r²SCAN+rVV10": {"on_each_member's_sign": {"agree": 2, "disagree": 0}, "on_each_pair's_order": {"agree": 1, "disagree": 0}, "mean_difference": -75.5, "mean_absolute_difference_as_percent_of_the_mean_size": 3.5, "mean_absolute_difference_in_changes_between_members_as_percent_of_their_mean_size": 15.9}, "PBEsol against r²SCAN+rVV10": {"on_each_member's_sign": {"agree": 2, "disagree": 0}, "on_each_pair's_order": {"agree": 1, "disagree": 0}, "mean_difference": -63.5, "mean_absolute_difference_as_percent_of_the_mean_size": 2.9, "mean_absolute_difference_in_changes_between_members_as_percent_of_their_mean_size": 1.4}}}, {"quantity": "the harmonic wavenumber of the mean umbrella of MH₃, after the step, in cm⁻¹", "methods_and_checks": ["Plane-wave PAW DFT on slabs in VASP 6.6.1, with each method's force constants at its own minimum, for the atoms around the named group alone. In the quantity's name, M stands for an added group's central atom, A for one of the face's own atoms other than C, N, O or a chalcogen, and Hal for a halogen. A mean is over r²SCAN+rVV10's modes of that motion, by our code's assignment, whatever their phase or intensity, so neither it nor a highest mode need be where a member's band peaks. The other methods' modes are matched to those. Anharmonicity, which these values lack, lowers a stretch of H by about 4%, or more if it's hydrogen-bonded. Against 31 measured bands of groups on semiconductors, r²SCAN+rVV10's wavenumbers (with anharmonicity for stretches of H, and otherwise harmonic) are a median 0.6% off, or 12 cm⁻¹, with 12 too high. 30 are within 6%, and the worst is 7% off. Of 23 differences of 20 cm⁻¹ or more between like bands, 23 have the right sign, and their median error is 30%. That passed our marks, which were a median of 2.5%, nine in ten within 6%, four signs in five, and differences to 50%."], "members": [{"member": "Ge₂H₆(g) → GeH₃* + GeH₃*", "note": "Here it mixes the umbrella of GeH₃ on Si (50%) and the umbrella of GeH₃ on Ge (50%).", "r²SCAN+rVV10": 771.0, "rev-vdW-DF2": 745.0, "PBEsol": 734.0}, {"member": "Si₂H₆(g) → SiH₃* + SiH₃*", "note": "Here it mixes the umbrella of SiH₃ on Ge (50%) and the umbrella of SiH₃ on Si (50%).", "r²SCAN+rVV10": 858.0, "rev-vdW-DF2": 830.0, "PBEsol": 802.0}], "agreement": {"margin": 10.0, "all methods": {"on_each_member's_sign": {"agree": 2, "disagree": 0}, "on_each_pair's_order": {"agree": 1, "disagree": 0}}, "rev-vdW-DF2 against r²SCAN+rVV10": {"on_each_member's_sign": {"agree": 2, "disagree": 0}, "on_each_pair's_order": {"agree": 1, "disagree": 0}, "mean_difference": -27.0, "mean_absolute_difference_as_percent_of_the_mean_size": 3.3, "mean_absolute_difference_in_changes_between_members_as_percent_of_their_mean_size": 2.3}, "PBEsol against r²SCAN+rVV10": {"on_each_member's_sign": {"agree": 2, "disagree": 0}, "on_each_pair's_order": {"agree": 1, "disagree": 0}, "mean_difference": -46.5, "mean_absolute_difference_as_percent_of_the_mean_size": 5.7, "mean_absolute_difference_in_changes_between_members_as_percent_of_their_mean_size": 21.8}}}]}